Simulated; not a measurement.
{"formula": "CaSb2O6", "space_group": "P-31m", "property": "quasiparticle band gap", "method": {"name": "G₀W₀ from r²SCAN, without phonons or spin–orbit coupling, but for the values that name the coupling", "program": "dft", "known_error": "In our tests on 25 oxides such as SnO₂, CaO and LaAlO₃, G₀W₀ from r²SCAN missed 12 measured band gaps by 0.4 eV on average, either way, and lay 0.3 above 13 edges of absorption."}, "notes": ["For the gap with spin–orbit coupling, each band edge is moved as the coupling moves it in r²SCAN.", "Excitons absorb light below this gap: by some tens of meV in a covalent semiconductor, by up to several tenths of an eV in an oxide, and by 1 to 4 eV where molecular ions or separate groups, such as NO₂⁻ or VO₄³⁻, hold them.", "The DFT code gives the quasiparticle levels, and our own scripts extrapolate them in plane waves and k-points and interpolate them onto a denser mesh of k-points.", "Coordinates of k are in the reciprocal axes of the conventional cell."], "values": {"band_gap_eV": 5.59, "gap_type": "indirect", "valence_top_at": "near k = (0.34, 0.32, 0.21)", "conduction_bottom_at": "Γ", "least_direct_gap_eV": 5.92, "least_direct_gap_at": "Γ", "numerical_error_eV": 0.06, "quasiparticle_weight_at_valence_top": 0.78, "quasiparticle_weight_at_conduction_bottom": 0.84, "gap_between_the_same_states_in_r²SCAN_eV": 3.67, "gap_between_the_same_states_with_bare_exchange_eV": 13.3, "band_gap_with_spin_orbit_eV": 5.6, "least_direct_gap_with_spin_orbit_eV": 5.93}, "measured": ["Measured: band gap 3.6 eV (layered structure).", "Measured: band gap 5.0 eV (powder, optical)."], "structure": {"cell": {"a": 5.257, "c": 5.032}, "sites": [["Ca", "1a", 0, 0, 0], ["Sb", "2d", "1/3", "2/3", 0.5], ["O", "6k", 0.3682, 0, 0.2832]], "relaxed_in": "r²SCAN", "starting_structure": "a measured one from the Crystallography Open Database"}, "ground_state": {"method": "r²SCAN", "program": "dft", "energy_above_hull_meV_per_atom": 0, "band_gap_eV": 3.66, "band_gap_with_spin_orbit_eV": 3.67, "magnetic_order": "none"}, "notes_on_the_results": {"notes": ["On 64 k-points, with the screening and the empty bands cut off at 100 eV, G₀W₀'s gap is an unconverged 5.35 eV. Extrapolating the mesh, from 24 and 64 points, changes that by 0.00 eV. Extrapolating the basis, by runs with harder PAW files and cutoffs of up to 260 eV on a coarser mesh, and by a remainder that is fitted to higher cutoffs in small cells, changes it by +0.25 eV. An edge lies between the mesh's points, where the correction is interpolated. The numerical error is about ±0.06 eV, mostly from the basis.", "Spin–orbit coupling changes r²SCAN's gap by under 0.02 eV."]}, "run_times": {"this_property": ["G₀W₀@r²SCAN quasiparticle energies with their ground state, 6 runs (9 atoms): from 4 s (2×2×2 k-mesh, 311 bands, 100 eV screening cutoff) to 25 s (2×2×2 k-mesh, 1,190 bands, 260 eV screening cutoff) on 4 vCPUs (AMD EPYC), summing to 66 s.", "r²SCAN single point with band energies, 2 runs (9 atoms, 96 k-points): 3 s (bands at 1 k-point) and 4 s (bands at 4 k-points) on 4 vCPUs (Intel Xeon 6975P-C).", "r²SCAN+SOC single point with band energies (9 atoms, 96 k-points, with a search for the band edges over many further k-points): 20 s on 4 vCPUs (Intel Xeon Platinum 8488C).", "Together these used 6.2 vCPU-minutes."]}}